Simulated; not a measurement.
{"material": "amorphous SiO₂/largely crystalline HfO₂ with an oxide layer of Be", "family": "dipole layers between amorphous silica and largely crystalline hafnia", "design": {"dopant": "Be", "codopant": null, "share": 50}, "added_cations_1e14_per_cm2": {"Be": 7.26}, "method": "Learned potentials made this structure. NEP89 quenched the two films, and PET-MAD relaxed them, and then, with every mass set to 25 u, melted the middle of the stack at 5000 K, held it at 3200 K for 4.5 ps, cooled it to 1400 K in 9 ps and then to 100 K, and relaxed it. r²SCAN at 500 eV (PAW, Γ point, dipole correction) then relaxed it for up to 12 steps, towards 0.12 eV/Å. Atoms tagged 0 stayed where the potentials put them, and those tagged 2 moved as one body. The undoped stacks' and crystalline oxides' values were calculated beforehand in the DFT code, with the same PAW files. A threshold shift is the vacuum step of a blank, which is the same stack with a layer of HfO₂, less this stack's.", "check_against_measurements": "This method missed its check: for six elements, differences between mean shifts were 0.32 V off, where 0.25 was allowed and predicting no change gives 0.44. That supports a large change's direction, and not its size. The other quantities are unchecked. No measured shift was compared for Be.", "limits": "There is no silicon channel, gate metal or fixed charge, and the layer was put at the interface by hand. The potentials have no explicit long-range electrostatics. PET-MAD's energies favour large dipoles more than r²SCAN's do, so it probably exaggerates differences between layers. The slab's free faces can set its gap. The melt's height is fixed by an assumed volume for each oxide, which the added thickness mostly repeats.", "note": "This is one small glass. Its step scatters from glass to glass by 0.6 to 1.2 V, depending on the layer, so only the mean of many is a prediction. A state's shares are as the DFT code divides it among the atoms, and another division would give other shares.", "zero_of_the_shifts": "The blank only adds HfO₂ to HfO₂, which should shift nothing, yet its vacuum step lies 0.26 ± 0.05 V from that of the stack with no layer, for an unknown cause. So the zero of these shifts is unsure by about that much, and those from the blank were mostly more negative than the measured ones.", "threshold_shift_of_all_cells_V": {"mean": 0.151, "standard_error": 0.078, "cells": 127, "mean_from_the_stack_with_no_layer": 0.411}, "r2SCAN": {"vacuum_step_hafnia_less_silica_eV": -1.786, "slab_gap_eV": 4.211, "highest_filled_state_shares": {"Si": 0.03, "O": 0.94, "Hf": 0.0, "Be": 0.02}, "lowest_empty_state_shares": {"Si": 0.0, "O": 0.42, "Hf": 0.58, "Be": 0.0}, "threshold_shift_V": 0.17, "largest_force_left_eV_per_angstrom": 0.113, "dopants": {"Be": {"effective_coordination_number": 3.12, "oxygen_bond_angstrom": 1.585, "share_of_its_oxygens_on_Si": 0.5, "share_of_its_oxygens_on_Hf": 0.65}}, "Si_O_Si_bridges": 42, "oxygens_on_one_Si": 12, "O_O_bonds": 0}, "structure_from_the_learned_potentials": {"cell_angstrom": [10.5, 10.5, 28.0], "elements": "Si O Si O O O O O O Si O O O O Si Si O Si O Si O O O O Si O Si Si O O Si O O Si Si Si O O O Si O Si O O O Si Si Si Si O O O O O O O O O O O Si Si O O Si O O Si O O O O Hf O O O O O O O O O O O Hf Hf Hf O Hf O O O O O Hf Hf O O Hf O Hf O O O Hf O O O O Hf Hf O O Hf O O O O Hf Hf O O Hf Hf O O Hf O O Hf O O O Hf Hf O O O Hf O Hf O Hf O Be Be O Be O Be O O O Be O O Be Be Be O", "tags": "1110101011001010111000011000011000001001101011011110011011100010000111001111212221121112122211122121222212112221222121112112111221111221122122221111111111111111", "positions_angstrom": [[6.646, 9.08, 11.183], [1.957, 2.183, 10.758], [2.6, 8.481, 11.939], [9.895, 1.526, 6.419], [3.985, 1.125, 12.185], [2.95, 8.216, 5.697], [3.879, 8.165, 12.796], [3.954, 6.67, 9.121], [9.528, 3.559, 11.954], [2.544, 3.099, 14.363], [7.539, 0.433, 5.65], [5.524, 9.154, 5.622], [1.44, 7.312, 11.976], [8.316, 4.594, 8.062], [8.894, 2.338, 11.147], [4.426, 3.384, 8.944], [5.992, 1.795, 13.888], [7.281, 4.281, 9.28], [1.44, 3.98, 15.147], [0.412, 2.685, 6.962], [1.203, 8.597, 7.608], [1.874, 0.763, 8.586], [1.94, 2.366, 6.545], [7.242, 5.492, 10.392], [8.16, 6.286, 11.446], [10.326, 4.081, 6.397], [7.068, 9.426, 6.092], [8.041, 10.284, 8.691], [0.317, 2.795, 8.59], [5.538, 8.47, 10.196], [2.196, 10.494, 14.138], [9.375, 7.399, 7.642], [2.1, 6.208, 7.191], [9.219, 7.242, 6.025], [4.06, 9.236, 6.351], [2.875, 1.327, 7.396], [1.936, 1.558, 14.275], [3.12, 4.274, 8.616], [8.546, 5.795, 5.7], [7.665, 1.722, 13.79], [8.049, 1.424, 12.224], [1.636, 7.568, 6.418], [7.569, 7.804, 11.684], [5.764, 4.244, 8.591], [7.782, 2.967, 10.095], [3.32, 2.46, 11.589], [8.265, 1.59, 6.527], [4.176, 8.256, 9.385], [0.576, 6.879, 10.671], [4.408, 3.098, 10.546], [7.572, 10.046, 10.226], [0.289, 7.352, 5.492], [3.415, 0.221, 6.352], [9.677, 6.192, 10.946], [2.966, 8.796, 10.372], [9.588, 9.929, 8.356], [5.588, 8.712, 14.98], [2.918, 3.468, 12.821], [10.033, 1.349, 10.445], [7.849, 1.303, 8.106], [10.303, 8.498, 8.405], [2.657, 5.803, 8.666], [1.456, 5.938, 9.726], [7.112, 9.356, 7.724], [8.732, 4.411, 6.518], [4.313, 8.902, 7.902], [8.168, 8.371, 5.49], [0.924, 1.704, 9.623], [1.678, 9.672, 12.763], [0.13, 8.251, 9.945], [4.19, 2.051, 8.042], [7.878, 3.098, 6.026], [4.56, 9.912, 16.513], [3.936, 3.179, 15.266], [0.78, 5.866, 18.814], [7.842, 8.33, 18.981], [0.836, 4.208, 22.509], [8.224, 3.167, 14.226], [4.337, 4.209, 22.509], [0.837, 9.458, 22.509], [9.589, 1.799, 20.5], [4.166, 3.147, 18.151], [8.341, 5.691, 12.987], [7.837, 9.456, 22.508], [7.813, 9.074, 15.399], [4.507, 4.918, 16.498], [6.01, 7.465, 18.452], [4.338, 9.457, 22.509], [2.584, 7.02, 18.406], [6.088, 9.774, 20.689], [6.086, 1.801, 20.5], [9.588, 9.774, 20.688], [7.871, 0.593, 18.756], [9.152, 8.958, 16.97], [0.702, 4.648, 16.907], [2.587, 8.307, 22.08], [4.334, 7.017, 22.447], [4.13, 8.343, 17.799], [9.588, 3.057, 22.082], [9.431, 8.237, 14.06], [4.338, 5.642, 20.979], [7.84, 4.208, 22.51], [7.84, 7.016, 22.45], [4.339, 1.767, 22.456], [9.548, 7.285, 18.368], [2.587, 4.526, 20.691], [4.445, 0.614, 18.838], [6.537, 9.256, 17.171], [9.588, 4.521, 20.687], [6.088, 3.057, 22.082], [9.588, 8.306, 22.08], [6.171, 3.564, 16.427], [0.838, 7.015, 22.453], [4.339, 0.395, 20.984], [2.582, 7.053, 20.495], [4.373, 6.025, 18.87], [0.838, 1.766, 22.455], [1.129, 3.082, 18.111], [7.819, 4.67, 17.191], [0.619, 10.055, 17.074], [2.589, 1.804, 20.501], [5.49, 1.175, 16.454], [9.52, 2.051, 18.315], [2.588, 3.059, 22.084], [0.804, 0.621, 18.871], [0.952, 8.308, 18.089], [2.671, 1.776, 18.41], [6.089, 4.525, 20.691], [6.088, 7.05, 20.497], [5.899, 2.086, 18.264], [7.962, 5.828, 18.854], [9.826, 0.955, 16.764], [7.652, 3.142, 18.533], [7.839, 0.392, 20.982], [0.837, 5.644, 20.979], [4.746, 6.032, 14.98], [7.402, 7.123, 14.914], [7.838, 1.766, 22.451], [0.839, 0.394, 20.982], [9.558, 6.028, 16.773], [7.84, 5.641, 20.98], [9.591, 7.05, 20.497], [6.088, 8.307, 22.079], [2.589, 9.778, 20.692], [5.406, 2.402, 15.349], [0.249, 8.927, 13.896], [2.604, 0.299, 16.943], [7.801, 9.645, 18.137], [2.578, 5.681, 16.918], [8.782, 4.111, 13.148], [8.015, 0.361, 14.625], [5.961, 9.86, 12.475], [3.709, 10.094, 14.556], [5.346, 0.849, 12.764], [9.472, 3.554, 16.907], [6.209, 6.114, 17.035], [8.538, 6.933, 13.946], [5.835, 7.077, 15.007], [4.775, 9.072, 13.632], [1.032, 9.669, 15.027]]}, "structure_after_r2SCAN": {"cell_angstrom": [10.5, 10.5, 28.0], "elements": "Si O Si O O O O O O Si O O O O Si Si O Si O Si O O O O Si O Si Si O O Si O O Si Si Si O O O Si O Si O O O Si Si Si Si O O O O O O O O O O O Si Si O O Si O O Si O O O O Hf O O O O O O O O O O O Hf Hf Hf O Hf O O O O O Hf Hf O O Hf O Hf O O O Hf O O O O Hf Hf O O Hf O O O O Hf Hf O O Hf Hf O O Hf O O Hf O O O Hf Hf O O O Hf O Hf O Hf O Be Be O Be O Be O O O Be O O Be Be Be O", "tags": "1110101011001010111000011000011000001001101011011110011011100010000111001111212221121112122211122121222212112221222121112112111221111221122122221111111111111111", "positions_angstrom": [[6.695, 9.01, 11.144], [1.987, 2.176, 10.742], [2.667, 8.414, 11.864], [9.895, 1.526, 6.419], [4.041, 1.013, 12.069], [2.95, 8.216, 5.697], [3.932, 8.03, 12.712], [3.954, 6.67, 9.121], [9.597, 3.502, 11.902], [2.692, 2.947, 14.292], [7.539, 0.433, 5.65], [5.524, 9.154, 5.622], [1.442, 7.302, 11.969], [8.316, 4.594, 8.062], [8.931, 2.306, 11.09], [4.426, 3.384, 8.944], [6.06, 1.704, 13.794], [7.282, 4.255, 9.268], [1.549, 3.852, 14.95], [0.412, 2.685, 6.962], [1.203, 8.597, 7.608], [1.874, 0.763, 8.586], [1.94, 2.366, 6.545], [7.242, 5.445, 10.396], [8.188, 6.223, 11.426], [10.326, 4.081, 6.397], [7.068, 9.426, 6.092], [8.041, 10.284, 8.691], [0.317, 2.795, 8.59], [5.586, 8.419, 10.153], [2.381, 10.372, 14.027], [9.375, 7.399, 7.642], [2.1, 6.208, 7.191], [9.219, 7.242, 6.025], [4.06, 9.236, 6.351], [2.875, 1.327, 7.396], [2.066, 1.418, 14.213], [3.12, 4.274, 8.616], [8.546, 5.795, 5.7], [7.73, 1.645, 13.718], [8.092, 1.385, 12.155], [1.636, 7.568, 6.418], [7.602, 7.738, 11.666], [5.764, 4.244, 8.591], [7.801, 2.941, 10.069], [3.389, 2.375, 11.528], [8.265, 1.59, 6.527], [4.214, 8.238, 9.36], [0.576, 6.866, 10.656], [4.466, 3.063, 10.524], [7.605, 10.008, 10.223], [0.289, 7.352, 5.492], [3.415, 0.221, 6.352], [9.693, 6.146, 10.897], [2.996, 8.781, 10.317], [9.588, 9.929, 8.356], [5.716, 8.511, 14.826], [3.088, 3.367, 12.785], [10.061, 1.303, 10.413], [7.849, 1.303, 8.106], [10.303, 8.498, 8.405], [2.657, 5.803, 8.666], [1.466, 5.928, 9.729], [7.112, 9.356, 7.724], [8.732, 4.411, 6.518], [4.313, 8.902, 7.902], [8.168, 8.371, 5.49], [0.942, 1.701, 9.613], [1.798, 9.65, 12.628], [0.128, 8.242, 9.946], [4.19, 2.051, 8.042], [7.878, 3.098, 6.026], [4.755, 9.691, 16.373], [4.036, 2.975, 15.26], [1.026, 5.568, 18.616], [8.083, 7.991, 18.787], [1.11, 3.868, 22.291], [8.297, 3.092, 14.188], [4.612, 3.868, 22.291], [1.111, 9.117, 22.292], [9.863, 1.458, 20.282], [4.446, 2.858, 18.095], [8.43, 5.601, 12.944], [8.112, 9.116, 22.291], [8.021, 8.956, 15.261], [4.764, 4.728, 16.434], [6.223, 7.242, 18.263], [4.613, 9.116, 22.292], [2.813, 6.753, 18.202], [6.362, 9.434, 20.472], [6.36, 1.461, 20.282], [9.863, 9.433, 20.471], [8.168, 0.256, 18.576], [9.367, 8.723, 16.824], [0.925, 4.409, 16.746], [2.861, 7.966, 21.862], [4.608, 6.676, 22.229], [4.342, 8.066, 17.612], [9.863, 2.717, 21.864], [9.621, 8.126, 13.922], [4.612, 5.301, 20.761], [8.114, 3.867, 22.292], [8.114, 6.675, 22.232], [4.613, 1.427, 22.239], [9.778, 6.968, 18.16], [2.862, 4.186, 20.473], [4.704, 0.274, 18.616], [6.761, 9.021, 17.021], [9.863, 4.181, 20.469], [6.362, 2.716, 21.865], [9.863, 7.966, 21.863], [6.349, 3.316, 16.298], [1.112, 6.675, 22.236], [4.614, 0.054, 20.766], [2.856, 6.712, 20.278], [4.618, 5.719, 18.62], [1.113, 1.426, 22.238], [1.405, 2.8, 17.906], [8.077, 4.351, 16.972], [0.857, 9.767, 16.904], [2.864, 1.464, 20.284], [5.69, 0.938, 16.282], [9.786, 1.749, 18.117], [2.862, 2.718, 21.866], [1.062, 0.322, 18.672], [1.18, 8.004, 17.885], [2.928, 1.517, 18.212], [6.363, 4.184, 20.474], [6.363, 6.709, 20.28], [6.156, 1.791, 18.097], [8.345, 5.438, 18.657], [10.087, 0.679, 16.55], [7.913, 2.808, 18.313], [8.113, 0.051, 20.764], [1.112, 5.303, 20.762], [5.013, 5.812, 14.897], [7.6, 7.013, 14.849], [8.112, 1.425, 22.234], [1.114, 0.054, 20.765], [9.803, 5.767, 16.519], [8.114, 5.3, 20.762], [9.865, 6.709, 20.28], [6.362, 7.966, 21.862], [2.863, 9.438, 20.475], [5.514, 2.21, 15.267], [0.478, 8.754, 13.711], [2.829, 0.047, 16.761], [8.091, 9.318, 17.949], [2.807, 5.429, 16.728], [8.861, 4.032, 13.098], [8.106, 0.281, 14.536], [6.001, 9.764, 12.433], [3.917, 10.013, 14.391], [5.376, 0.738, 12.721], [9.743, 3.273, 16.754], [6.528, 5.861, 16.93], [8.745, 6.811, 13.902], [6.037, 6.922, 14.852], [4.887, 8.933, 13.51], [1.294, 9.418, 14.885]]}, "run_times": ["melt and quench of 2 cells with the learned potential PET-MAD, 64 runs (160 atoms): 2,552 to 5,423 s each on 4 vCPUs (AMD EPYC, Intel Xeon).", "r²SCAN relaxation, 127 runs (160 atoms): 100 to 763 s each on 16 vCPUs (AMD EPYC, Intel Xeon).", "HSE06 single point, 4 runs (160 atoms): 381 to 795 s each on 16 vCPUs (AMD EPYC, Intel Xeon)."]}